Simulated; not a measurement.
{"property": "how strain changes a hop's barrier", "host": "wurtzite AlN", "formula": "AlN", "defect": "an interstitial P", "symbol": "P_i", "method": "Plane-wave PAW DFT, in a supercell of 160 sites with one k-point away from Γ, Gaussian smearing of 0.01 eV and no symmetry, at 0 K and without vibrations, dispersion or spin–orbit coupling. The starts are the lowest form and the highest saddle of the lowest path for long-range travel that a search with elastic bands had found in r²SCAN, without strain and with an older build. r²SCAN relaxed the atoms to 0.005 eV/Å without strain, and to 0.01 at each strain of the series. The saddle, to twice those forces, came from a minimum-mode search that tested its curvature and order once but not its ends, and was mostly followed by relaxations across that mode and our own Newton steps along it. HSE06 and PBEsol each moved the atoms again, without strain. Each method has its own lattice and elastic constants, and its cutoff's middle is 570 eV in r²SCAN, 510 eV in HSE06 and 510 eV in PBEsol. Each relaxed cell was searched for lower electronic states. A strained one starts from the unstrained structure and magnetic order, so another form may come lower under strain. Dipoles come from the stress less the perfect supercell's, averaged over the defect's own symmetry. Charged formation energies have Kumagai and Oba's correction, with r²SCAN's static permittivity and its slope in the strain. Their dipoles take the band edge's own slope, in place of the program's estimated offset. A barrier is a plain difference of energies.", "known_error": "This kind missed its check against measurements. The main methods missed five measured migration volumes, all small, by 93% of their mean size on average. Only one was in a host with a gap, germanium, where r²SCAN has the right sign but over twice the size. No saddle's anisotropy was checked. A migration volume can depend on the supercell's size, mostly in oxides and Ge. In r²SCAN a larger supercell changed 13 of 77 migration volumes by over 10% and 0.5 Å³, with a median of 19% among those. Ten of them were among the 32 in oxides, and two among the five in Ge.", "definitions": "Strain and stress are positive in tension. The conventional cell's a lies along x and its b in the plane of x and y, and tensors are listed as xx, yy, zz, yz, xz and xy. The elastic dipole is minus the formation energy's slope in the strain, with the atoms' chemical potentials fixed. The relaxation volume is that energy's slope in the pressure, where 1 Å³ is 6.24 meV/GPa. It's the crystal's change of volume at a fixed number of sites. An atom's listed neighbours are only its nearest, and may leave out bonds that are over about a tenth longer. A charged defect's values depend on where its electrons go, and have the Fermi level tied to the valence band's top unless they name the conduction band. Where a strain splits either edge, dipoles and slopes take its mean. The barrier is the saddle's energy over the lowest form's, which needn't lie beside it, and leaves out the defect's formation. The migration dipole is the saddle's less the mean over the lowest form's orientations, and a positive migration volume means that pressure raises the barrier. Under biaxial strain the crystal is a film on the named plane with a free face, and under uniaxial stress a bar along the named direction with free sides, both by linear elasticity. Slopes are for the printed orientation under each equivalent plane or direction. The series takes at each sign the one that lowers the energy most, as if the defect could turn, and does so for the form and the saddle separately, so it gives the easiest copy of this hop, which needn't be enough for long-range travel. The barrier's slopes hold only while a strain splits the lowest form's orientations by less than kT.", "notes": ["This charge needn't be the stable one at a given Fermi level."], "host_crystal": {"space_group": "P6_3mc", "a_b_c_Å": {"r²SCAN": [3.107, 3.107, 4.979], "HSE06": [3.105, 3.105, 4.968], "PBEsol": [3.113, 3.113, 4.982]}, "volume_per_atom_Å3": {"r²SCAN": 10.41, "HSE06": 10.37, "PBEsol": 10.45}, "bulk_modulus_GPa": {"r²SCAN": 210, "HSE06": 212, "PBEsol": 200}, "elastic_constants_in_r²SCAN_GPa": {"C11": 407, "C12": 137, "C13": 105, "C33": 383, "C44": 123, "C66": 135}, "band_gap_eV": {"r²SCAN": 4.91, "HSE06": 5.62, "PBEsol": 4.11}, "gap_under_pressure_meV_per_GPa": {"r²SCAN": 42.1, "HSE06": 43.7, "PBEsol": 41.2}}, "lowest_form": {"charge": -1, "net_spin_μB": 0, "structure_in_r²SCAN": {"point_group_within_0.1_Å": "m", "in_words": "One P has 1 N at 1.71 Å, 2 Al at 2.14 to 2.15 Å and 2 Al at 2.43 to 2.45 Å, and lies 0.39 Å from a site of N, which in the perfect crystal has 4 neighbours at a mean 1.89 Å. One N lies between the sites, with 1 P at 1.71 Å, 2 Al at 1.78 to 1.79 Å and 1 Al at 1.97 Å. The host's other largest moves are Al by 0.51 Å, Al by 0.40 Å, Al by 0.33 Å and N by 0.31 Å.", "nearest_atoms_Å": ["N 0.48 -0.28 0.65", "P -0.48 0.28 -0.65", "Al -0.21 -1.91 0.41", "Al 1.53 1.14 0.41", "Al -0.14 0.09 2.49", "Al -2.13 1.24 0.32", "Al -0.19 0.12 -2.78", "N -0.29 -1.88 2.33"]}, "Bader_charges_and_volumes_in_r²SCAN": "P -0.91 e and 20.0 Å³; N -2.37 e and 12.6 Å³; the perfect host's Al +2.50 e and 3.7 Å³; the perfect host's N -2.50 e and 17.1 Å³", "elastic_dipole_eV": {"r²SCAN": [33.2, 33.6, 20.8, 0.6, -1.0, 0.4], "HSE06": [33.6, 33.1, 21.0, 0.7, -1.2, -0.4], "PBEsol": [31.0, 31.1, 19.1, 0.7, -1.3, 0.0]}, "relaxation_volume_Å3": {"r²SCAN": 21.9, "HSE06": 21.7, "PBEsol": 21.2}, "relaxation_volume_with_the_Fermi_level_at_the_conduction_band_Å3": {"r²SCAN": 15.2, "HSE06": 14.7, "PBEsol": 14.6}}, "saddle": {"charge": -1, "net_spin_μB": 0, "structure_in_r²SCAN": {"point_group_within_0.1_Å": "m", "in_words": "One P lies between the sites, with 1 N at 1.79 Å, 1 Al at 2.05 Å and 3 Al at 2.24 to 2.31 Å. One Al lies between the sites, with 2 N at 1.80 Å and 1 P at 2.05 Å. One N has 1 P at 1.79 Å and 3 Al at 1.80 to 1.90 Å, and lies 0.71 Å from a site of N, which in the perfect crystal has 4 neighbours at a mean 1.89 Å. A site of Al, which in the perfect crystal has 4 neighbours at a mean 1.89 Å, is empty, with 3 N at 2.20 to 2.31 Å and 1 N at 2.60 Å from its middle. The host's other largest moves are N by 0.42 Å, N by 0.36 Å and N by 0.34 Å.", "nearest_atoms_Å": ["P -0.37 -0.23 0.59", "Al 1.25 0.74 -0.20", "N -1.49 -0.88 -0.64", "N 0.76 2.45 -0.48", "Al -1.01 -0.58 -2.35", "N 2.47 -0.54 -0.49", "Al -1.00 -2.43 0.30", "Al -2.57 0.36 0.31", "Al -0.97 -0.55 2.73", "N 0.69 0.42 2.56"]}, "Bader_charges_and_volumes_in_r²SCAN": "P -1.05 e and 18.7 Å³; Al +2.41 e and 4.2 Å³; N -2.33 e and 13.9 Å³", "elastic_dipole_eV": {"r²SCAN": [40.1, 32.0, 18.2, -3.0, -5.1, 7.0], "HSE06": [40.1, 32.0, 18.0, -2.9, -5.0, 7.0], "PBEsol": [37.2, 29.8, 16.8, -2.8, -4.9, 6.5]}, "relaxation_volume_Å3": {"r²SCAN": 22.4, "HSE06": 22.1, "PBEsol": 21.7}, "relaxation_volume_with_the_Fermi_level_at_the_conduction_band_Å3": {"r²SCAN": 15.7, "HSE06": 15.1, "PBEsol": 15.1}}, "hop": {"largest_moves_between_its_ends": "P by (-0.9, -0.5, -1.5) Å, N by (-0.5, -0.3, -0.9) Å and Al by (0.6, 0.3, 0.6) Å", "barrier_eV": {"r²SCAN": 1.45, "HSE06": 1.46, "PBEsol": 1.3}, "migration_dipole_eV": {"r²SCAN": [6.7, -1.4, -2.6, -3.0, -5.1, 7.0], "HSE06": [6.8, -1.3, -3.0, -2.9, -5.0, 7.0], "PBEsol": [6.2, -1.2, -2.3, -2.8, -4.9, 6.5]}, "migration_volume_Å3": {"r²SCAN": 0.5, "HSE06": 0.5, "PBEsol": 0.5}, "slopes_of_the_barrier": {"meV_per_%_of_biaxial_strain": {"(0 0 1)": {"r²SCAN": -68, "HSE06": -73, "PBEsol": -63}}, "meV_per_%_of_strain_under_uniaxial_stress": {"[1 0 0], [1 1 0]": {"r²SCAN": -76, "HSE06": -78, "PBEsol": -71}, "[0 1 0]": {"r²SCAN": 80, "HSE06": 79, "PBEsol": 75}}}, "classical_rates_with_an_assumed_prefactor_of_1e13_per_s": {"at_400_°C": {"log10_of_hops_per_s": {"r²SCAN": 2.1, "HSE06": 2.1, "PBEsol": 3.3}, "factor_at_1_GPa_of_pressure": {"r²SCAN": 0.94, "HSE06": 0.95, "PBEsol": 0.94}, "range_of_the_methods_in_decades": 1.2}, "at_1000_°C": {"log10_of_hops_per_s": {"r²SCAN": 7.3, "HSE06": 7.2, "PBEsol": 7.8}, "factor_at_1_GPa_of_pressure": {"r²SCAN": 0.97, "HSE06": 0.97, "PBEsol": 0.97}, "range_of_the_methods_in_decades": 0.6}}}, "agreement_of_the_methods": "Each of the defect's volumes and slopes has 3 methods. Of the 8 that aren't close to zero, they agree on every sign, and their range is a median 5% of the largest size.", "series_in_r²SCAN": {"hydrostatic_pressure": {"volume_change_%": [-1.5, 0.0, 1.5], "pressure_GPa": [3.24, 0.0, -3.05], "lowest_form": {"mean_distance_from_P_to_its_1_nearest_N_Å": [1.71, 1.713, 1.716]}, "saddle": {"mean_distance_from_P_to_its_1_nearest_N_Å": [1.785, 1.787, 1.789]}, "barrier_eV": [1.46, 1.45, 1.439]}, "biaxial_strain_on_(0 0 1)": {"strain_%": [-2.0, -1.0, 0.0, 1.0, 2.0], "stress_GPa": [-10.58, -5.08, 0.0, 4.68, 8.97], "volume_change_per_unit_strain": 1.45, "lowest_form": {"mean_distance_from_P_to_its_1_nearest_N_Å": [1.71, 1.711, 1.713, 1.716, 1.719]}, "saddle": {"mean_distance_from_P_to_its_1_nearest_N_Å": [1.797, 1.795, 1.787, 1.779, 1.77]}, "barrier_eV": [1.561, 1.512, 1.45, 1.378, 1.301]}, "uniaxial_stress_along_[1 0 0]_unless_another_is_named": {"strain_%": [-1.0, 0.0, 1.0], "stress_GPa": [-3.56, 0.0, 3.39], "volume_change_per_unit_strain": 0.52, "lowest_form": {"direction": ["[1 0 0]", null, "[1 1 0]"], "mean_distance_from_P_to_its_1_nearest_N_Å": [1.717, 1.713, 1.723]}, "saddle": {"direction": ["[0 1 0]", null, "[1 0 0]"], "mean_distance_from_P_to_its_1_nearest_N_Å": [1.787, 1.787, 1.783]}, "barrier_eV": [1.375, 1.45, 1.389]}}, "run_times": ["r²SCAN relaxation and search for lower states of the perfect supercell, in the DFT code (160 atoms): 79 s on 8 vCPUs (AMD EPYC).", "r²SCAN relaxation and search for lower states, in the DFT code (161 atoms): 89 s on 8 vCPUs (AMD EPYC).", "r²SCAN relaxations and searches for lower states under strain of the perfect supercell, in the DFT code, 5 runs (160 atoms): 119 to 241 s each on 8 vCPUs (AMD EPYC).", "r²SCAN relaxations and searches for lower states under strain, in the DFT code (161 atoms): 545 s on 8 vCPUs (AMD EPYC).", "r²SCAN saddle search and search for lower states, in the DFT code (161 atoms): 357 s on 8 vCPUs (AMD EPYC).", "r²SCAN saddle searches and searches for lower states under strain, in the DFT code (161 atoms): 595 s on 8 vCPUs (AMD EPYC).", "HSE06 relaxation and search for lower states of the perfect supercell, in the DFT code (160 atoms): 27 s on one H200.", "HSE06 relaxation and search for lower states, in the DFT code (161 atoms): 24 s on one H200.", "HSE06 saddle search and search for lower states, in the DFT code (161 atoms): 27 s on one H200.", "PBEsol relaxation and search for lower states of the perfect supercell, in the DFT code (160 atoms): 36 s on 8 vCPUs (AMD EPYC).", "PBEsol relaxation and search for lower states, in the DFT code (161 atoms): 46 s on 8 vCPUs (AMD EPYC).", "PBEsol saddle search and search for lower states, in the DFT code (161 atoms): 64 s on 8 vCPUs (AMD EPYC)."]}